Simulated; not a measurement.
{"formula": "KAlH4P4O14", "space_group": "P-1", "property": "electronic permittivity and Born charges", "method": {"name": "HSE06 perturbation theory, with the ions held, on the structure from r²SCAN+rVV10", "program": "dft", "known_error": "In our tests of HSE06 on 19 crystals without moments, the electronic permittivity was typically 2% from the measured one, and at worst 35% too low, but no tested crystal was molecular or hydrogen-bonded."}, "notes": ["The indices and the reflectance, at normal incidence, hold well below the gap and above the vibrations, and the polarisability is by Clausius and Mossotti's relation. A single permittivity is a mean over directions, and the single index and the reflectance follow from the mean electronic permittivity. The principal indices are listed lowest first, and the birefringence is their spread.", "Tensors have x along a and y in the plane of a and b, and a Born tensor is that of the atom at its site's listed position, with a row for each direction of the field. An element's sites are numbered in the structure's order.", "The structure's stability wasn't tested in HSE06.", "The remaining notes are on the crystal's structure and ground state.", "The gap in r²SCAN+rVV10 is typically 20 to 30% too narrow, by our tests."], "values": {"electronic_permittivity": 2.38, "refractive_index": 1.54, "principal_refractive_indices": [1.514, 1.547, 1.563], "birefringence": 0.05, "reflectance_below_the_gap": 0.045, "electronic_polarisability_Å3_per_formula_unit": 19.6, "electronic_permittivity_tensor": [[2.36, -0.04, -0.03], [-0.04, 2.37, -0.06], [-0.03, -0.06, 2.4]], "born_charges_e": [{"site": "K", "mean": 1.25, "tensor": [[1.09, 0.02, -0.07], [-0.04, 1.45, 0.04], [0.01, 0.06, 1.22]]}, {"site": "Al", "mean": 3.21, "tensor": [[3.62, -0.43, -0.27], [-0.09, 2.6, -0.13], [0.47, -0.16, 3.4]]}, {"site": "H1", "mean": 0.9, "tensor": [[1.25, -0.25, -0.63], [-0.45, 0.5, 0.34], [-0.8, 0.24, 0.96]]}, {"site": "H2", "mean": 0.87, "tensor": [[0.5, -0.26, 0.34], [-0.29, 1.14, -0.77], [0.27, -0.62, 0.98]]}, {"site": "P1", "mean": 3.44, "tensor": [[3.16, 0.18, 0.15], [0.06, 3.72, -0.24], [0, -0.73, 3.44]]}, {"site": "P2", "mean": 3.46, "tensor": [[3.49, -0.04, -0.1], [0.15, 3.42, -0.05], [-0.12, 0.34, 3.48]]}, {"site": "O1", "mean": -1.56, "tensor": [[-1.36, 0.14, -0.52], [0.09, -1.36, 0.37], [-0.53, 0.42, -1.97]]}, {"site": "O2", "mean": -1.68, "tensor": [[-1.56, 0.1, 0.51], [0.17, -1.42, 0.45], [0.61, 0.47, -2.06]]}, {"site": "O3", "mean": -1.58, "tensor": [[-1.78, -0.12, -0.47], [-0.13, -1.22, -0.02], [-0.59, -0.1, -1.75]]}, {"site": "O4", "mean": -1.55, "tensor": [[-2.2, 0.31, 0.48], [0.17, -1.04, -0.13], [0.44, -0.22, -1.42]]}, {"site": "O5", "mean": -1.45, "tensor": [[-1.27, 0.27, 0.41], [0.34, -1.57, -0.62], [0.42, -0.61, -1.49]]}, {"site": "O6", "mean": -1.63, "tensor": [[-1.19, -0.69, 0.06], [-0.76, -2.46, 0.4], [0.15, 0.48, -1.25]]}, {"site": "O7", "mean": -1.45, "tensor": [[-1.4, 0.56, -0.05], [0.72, -1.73, 0.32], [-0.08, 0.38, -1.23]]}]}, "structure": {"cell": {"a": 4.849, "b": 7.377, "c": 7.648, "alpha": 82.54, "beta": 84.25, "gamma": 74.63}, "sites": [["K", "1a", 0, 0, 0], ["Al", "1c", 0, 0.5, 0], ["H", "2i", 0.1224, 0.7878, 0.4156], ["H", "2i", 0.3093, 0.9965, 0.616], ["P", "2i", 0.3156, 0.2368, 0.3175], ["P", "2i", 0.4214, 0.6085, 0.2294], ["O", "2i", 0.1667, 0.2779, 0.1478], ["O", "2i", 0.1638, 0.1614, 0.4794], ["O", "2i", 0.2483, 0.629, 0.0709], ["O", "2i", 0.2644, 0.4111, 0.8129], ["O", "2i", 0.3054, 0.7807, 0.3364], ["O", "2i", 0.3696, 0.4319, 0.3606], ["O", "2i", 0.3817, 0.8982, 0.7174]], "relaxed_in": "r²SCAN+rVV10", "starting_structure": "a calculated one from the Materials Project"}, "ground_state": {"method": "r²SCAN+rVV10", "program": "dft", "energy_above_hull_meV_per_atom": 0, "magnetic_order": "none"}, "notes_on_the_results": {"notes": ["Light that passes straight through the layers has indices of 1.526 and 1.550, which differ by 0.024."]}, "run_times": {"this_property": ["HSE06 single point (24 atoms, 12 k-points): 11 s on 16 vCPUs (AMD EPYC).", "HSE06 DFPT permittivity and Born charges with their ground state (24 atoms, 12 k-points, further k-points of its own for the field's response): 58 s on 16 vCPUs (AMD EPYC).", "Together these used 18 vCPU-minutes."]}}